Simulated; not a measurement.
{"property": "core-level binding energies and their shifts (XPS)", "surface": "Ru(0001), with a quarter layer of O in hcp hollows (2×2)", "species": "Hhfac (hexafluoroacetylacetone (enol)), adsorbed whole. 1 of its C is bonded to 1 Ru of the surface; 1 of its O is bonded to 2 Ru of the surface.", "structure_from": "r²SCAN+rVV10 in our DFT code relaxed it, after a search with a learned potential. It's the lowest structure found in which the adsorbate stays whole, and its reactions, which may lead lower, weren't searched for. In that functional it lies at -1.50 eV from the clean slab and the free adsorbate.", "series": ["Core levels after adsorption of the β-diketones on Ru(0001), with a quarter layer of O in hcp hollows (2×2), changing the end groups", "Core levels after adsorption of Hhfac on metals with adsorbed O, changing the metal, with its usual cover of O", "Core levels after adsorption of Hhfac on the metals, nitrides and oxides that meet in selective deposition, changing the surface", "Core levels after adsorption of Hhfac on Ru(0001), changing how the surface is ended"], "slab": "The slab was cut from the bulk crystal, with 4 atomic layers. The lowest 2 are held at the bulk's places. Here its cell has 64 Ru, 6 O, 5 C, 6 F and 2 H in all, on 1.01 nm², which makes 0.99 of the added species per nm².", "definition": "A binding energy is the energy that takes one electron out of that atom's core shell, with the other electrons relaxed and the nuclei held, as in the main line of an X-ray photoelectron spectrum (XPS). It counts from the Fermi level. For a shift from a gas, the clean face's work function is added. A shift is this line less the other, so that a positive one is a higher binding energy. Its initial-state part is the change in the depth of the shell's Kohn–Sham level without a hole, and its final-state part is the rest, which is negative where the hole is better screened. Satellites, multiplets and vibrations are left out.", "method": "Plane-wave PAW DFT in VASP 6.6.1, in r²SCAN, RPBE and PBEsol, all on that one structure, with a cutoff of 450 eV, real-space projectors, Gaussian smearing of 0.15 eV, a shifted 3×3 mesh, and the Coulomb kernel cut off across the vacuum. The PAW files are Ru, O, C, F and H. Each energy is the difference of two self-consistent total energies, with and without the hole (ΔSCF). The hole is spherical and has no spin, and the rest of the core is frozen. The runs have no spin. The electron goes to the Fermi level. Our own classical correction, for a charge and its mirror image with the calculated dipole, takes out the repulsion of the hole's periodic images. Charges are Bader's, from critic2, and count the hole's own. They're only a rough guide to a shift, since a hole makes its atom's basin swell, and the border between two atoms of one element moves easily. So a species' gain of Bader electrons overstates what the hole draws from the slab, most of all where its atom is bonded to the surface. A bond here is a distance within about 0.4 Å of the sum of two covalent radii.", "scale": "The calculation gives only differences, so each functional is made to match one measured line of each element, which no shift depends on: O 1s at 539.9 eV in H2O gas (as given by Ozaki et al., 2016); C 1s at 290.84 eV in CH4 gas (as given by Wang and Chong, 2025); F 1s at 694.31 eV in HF gas (as given by Beach, 1985); Ru 3d5/2 at 280 eV from the Fermi level in ruthenium (as given by the X-Ray Data Booklet).", "known_errors": "Our lab check was on faces of metals, clean and with atoms or small molecules. r²SCAN missed 19 measured shifts of the substrate's own top atoms by 0.07 eV on average, or 20% of their mean size (RPBE by 0.06 eV and PBEsol by 0.06 eV), and by 0.1 at most, and had the right sign in 15 of the 15 of 0.2 eV or more. It missed 34 binding energies by 0.20 eV on average, or 0.05% (RPBE by 0.26 eV and PBEsol by 0.27 eV), and by 0.7 at most. In a change of those from one species or surface to another it missed by 0.29 eV, or 23% of the changes' mean size. That met our own marks. It had no case like this one, with such a species on this sort of substrate, so these values' errors may be larger. On the molecules by which we chose the PAW files, r²SCAN's shifts differed on average from those of all-electron PySCF, whose whole core relaxes, by 0.03 eV for O (2%; 8 molecules; 0.05 eV in the final-state part alone), 0.05 eV for C (1%; 10 molecules; 0.03 eV in the final-state part alone), 0.03 eV for F (3%; 8 molecules; 0.01 eV in the final-state part alone) and 0.34 eV for Ru (5%; 3 molecules; 0.07 eV in the final-state part alone). In tests on Al, Cu or Ru, a line moved by 0.02 eV on average and 0.07 at most with the holes twice as far apart, at the same coverage (6 holes, in PBEsol); by 0.01 eV on average and 0.02 at most with a finer k-mesh (6 holes, in PBEsol); by 0.04 eV on average and 0.14 at most with a cutoff of 600 eV and exact projectors (6 holes, in r²SCAN). At the top of a tall species the holes' distance moved one by 0.11 eV. No thicker slab of a metal was tested. No shift of a surface species from a free molecule was checked against measurements, and such a one also has the error of the face's vacuum level. The lines are for this coverage, and include the field of the species in the other cells. In three PBEsol tests outside metals, a quarter of the coverage moved a line by 0.14 to 0.37 eV, or 14 to 27% of the species' change to the vacuum level. A line also depends on its structure: bonds 0.02 Å shorter moved one molecule's Hf 4f by 0.22 eV.", "substrate": {"about": "Its own lines are of a hole in a supercell of 96 atoms of the bulk crystal, at the slab's calculated lattice. The scales' crystals have lattices of their own, so even a pure metal's line can differ a little from the one that sets its scale.", "binding_energy_eV": {"Ru 3d5/2": {"r²SCAN": 279.99, "RPBE": 280.0, "PBEsol": 279.99}}, "clean_face's_work_function_eV": {"r²SCAN": 5.21, "RPBE": 5.02, "PBEsol": 5.3}, "work_function_with_the_species_in_r²SCAN_eV": 5.43}, "lines": [{"line": "O 1s", "atom": "O1", "which_is": "O in Hhfac, bonded to C, and to 2 Ru of the surface", "atoms_like_it_with_itself": 1, "bond_lengths_ang": {"C": [1.4], "surface Ru": [2.15, 2.25]}, "hydrogen_bonds": ["accepted from O, 1.91 Å from the H"], "height_over_the_clean_face's_outermost_heavy_atom_ang": 0.7, "binding_energy_eV": {"r²SCAN": 530.82, "RPBE": 530.87, "PBEsol": 531.09}, "shifts": [{"from": "free Hhfac's O bonded to C", "eV": {"RPBE": -2.8, "PBEsol": -2.55}, "initial-state_part_in_r²SCAN_eV": 0.45, "final-state_part_in_r²SCAN_eV": -3.33}], "in_r²SCAN": {"bader_charge_without_and_with_the_hole_e": [-1.04, -0.71], "species'_gain_of_bader_electrons_with_the_hole": 0.7, "correction_for_the_hole's_images_already_included_eV": -0.01}}, {"line": "C 1s", "atom": "C2", "which_is": "C in Hhfac, bonded to O and 2 C, and to Ru of the surface", "atoms_like_it_with_itself": 1, "bond_lengths_ang": {"O": [1.4], "C": [1.49, 1.54], "surface Ru": [2.11]}, "height_over_the_clean_face's_outermost_heavy_atom_ang": 0.9, "binding_energy_eV": {"r²SCAN": 285.39, "RPBE": 285.43, "PBEsol": 285.58}, "shifts": [{"from": "free Hhfac's C bonded to O and 2 C (the one at 294.47 eV in r²SCAN, 1.23, 1.43 and 1.54 Å from its heavy neighbours)", "eV": {"r²SCAN": -3.87, "RPBE": -3.65, "PBEsol": -3.48}, "initial-state_part_in_r²SCAN_eV": -0.71, "final-state_part_in_r²SCAN_eV": -3.16}], "in_r²SCAN": {"bader_charge_without_and_with_the_hole_e": [0.48, -0.46], "species'_gain_of_bader_electrons_with_the_hole": 0.8, "correction_for_the_hole's_images_already_included_eV": -0.01}}, {"line": "F 1s", "atom": "F3", "which_is": "F in Hhfac, bonded to C", "atoms_like_it_with_itself": 6, "bond_lengths_ang": {"C": [1.34]}, "height_over_the_clean_face's_outermost_heavy_atom_ang": 2.8, "binding_energy_eV": {"r²SCAN": 687.23, "RPBE": 687.21, "PBEsol": 687.23}, "shifts": [{"from": "free Hhfac's F bonded to C (the mean of 6 such atoms, at 694.49 eV in r²SCAN, which lie from 694.41 to 694.63)", "eV": {"r²SCAN": -2.05, "RPBE": -2.03, "PBEsol": -1.92}, "initial-state_part_in_r²SCAN_eV": -0.16, "final-state_part_in_r²SCAN_eV": -1.89}], "in_r²SCAN": {"bader_charge_without_and_with_the_hole_e": [-0.66, 0.05], "species'_gain_of_bader_electrons_with_the_hole": 0.56, "range_of_the_like_atoms'_initial-state_shifts_from_this_one_eV": [-0.06, 0.35], "correction_for_the_hole's_images_already_included_eV": -0.16}}, {"line": "O 1s", "atom": "O4", "which_is": "O in Hhfac, bonded to H and C", "atoms_like_it_with_itself": 1, "bond_lengths_ang": {"H": [0.98], "C": [1.32]}, "hydrogen_bonds": ["donated to O, 1.91 Å from the H"], "height_over_the_clean_face's_outermost_heavy_atom_ang": 2.4, "binding_energy_eV": {"r²SCAN": 532.93, "RPBE": 532.93, "PBEsol": 532.94}, "shifts": [{"from": "free Hhfac's O bonded to H and C", "eV": {"r²SCAN": -2.29, "RPBE": -2.26, "PBEsol": -2.15}, "initial-state_part_in_r²SCAN_eV": -0.1, "final-state_part_in_r²SCAN_eV": -2.19}], "in_r²SCAN": {"bader_charge_without_and_with_the_hole_e": [-1.18, -0.75], "species'_gain_of_bader_electrons_with_the_hole": 0.62, "correction_for_the_hole's_images_already_included_eV": -0.06}}, {"line": "C 1s", "atom": "C5", "which_is": "C in Hhfac, bonded to 3 F and C", "atoms_like_it_with_itself": 2, "bond_lengths_ang": {"F": [1.33, 1.34, 1.38], "C": [1.54]}, "height_over_the_clean_face's_outermost_heavy_atom_ang": 1.8, "binding_energy_eV": {"r²SCAN": 291.23, "RPBE": 291.01, "PBEsol": 291.05}, "shifts": [{"from": "free Hhfac's C bonded to 3 F and C (the one at 298.76 eV in r²SCAN, 1.32, 1.34, 1.35 and 1.54 Å from its heavy neighbours)", "eV": {"r²SCAN": -2.31, "RPBE": -2.3, "PBEsol": -2.19}, "initial-state_part_in_r²SCAN_eV": 0.03, "final-state_part_in_r²SCAN_eV": -2.34}], "in_r²SCAN": {"bader_charge_without_and_with_the_hole_e": [1.8, 0.84], "species'_gain_of_bader_electrons_with_the_hole": 0.63, "range_of_the_like_atoms'_initial-state_shifts_from_this_one_eV": [0.0, 0.06], "correction_for_the_hole's_images_already_included_eV": -0.06}}, {"line": "C 1s", "atom": "C6", "which_is": "C in Hhfac, bonded to O and 2 C", "atoms_like_it_with_itself": 1, "bond_lengths_ang": {"O": [1.32], "C": [1.36, 1.52]}, "height_over_the_clean_face's_outermost_heavy_atom_ang": 2.1, "binding_energy_eV": {"r²SCAN": 285.77, "RPBE": 285.65, "PBEsol": 285.78}, "shifts": [{"from": "free Hhfac's C bonded to O and 2 C (the one at 294.33 eV in r²SCAN, 1.31, 1.36 and 1.52 Å from its heavy neighbours)", "eV": {"r²SCAN": -3.35, "RPBE": -3.33, "PBEsol": -3.18}, "initial-state_part_in_r²SCAN_eV": -0.3, "final-state_part_in_r²SCAN_eV": -3.05}], "in_r²SCAN": {"bader_charge_without_and_with_the_hole_e": [0.58, -0.5], "species'_gain_of_bader_electrons_with_the_hole": 0.8, "correction_for_the_hole's_images_already_included_eV": -0.01}}, {"line": "C 1s", "atom": "C7", "which_is": "C in Hhfac, bonded to H and 2 C", "atoms_like_it_with_itself": 1, "bond_lengths_ang": {"H": [1.08], "C": [1.36, 1.49]}, "height_over_the_clean_face's_outermost_heavy_atom_ang": 1.3, "binding_energy_eV": {"r²SCAN": 284.12, "RPBE": 284.12, "PBEsol": 284.21}, "shifts": [{"from": "free Hhfac's C bonded to H and 2 C", "eV": {"r²SCAN": -2.46, "RPBE": -2.44, "PBEsol": -2.3}, "initial-state_part_in_r²SCAN_eV": 0.16, "final-state_part_in_r²SCAN_eV": -2.62}], "in_r²SCAN": {"bader_charge_without_and_with_the_hole_e": [-0.01, -1.23], "species'_gain_of_bader_electrons_with_the_hole": 0.65, "correction_for_the_hole's_images_already_included_eV": -0.03}}, {"line": "Ru 3d5/2", "atom": "Ru8", "which_is": "surface Ru bonded to O and 9 Ru, and to O of the species", "atoms_like_it_with_itself": 2, "bond_lengths_ang": {"O": [2.02], "Ru": "2.52 to 2.88", "species O": [2.25]}, "height_over_the_clean_face's_outermost_heavy_atom_ang": -1.1, "binding_energy_eV": {"r²SCAN": 280.22, "RPBE": 280.2, "PBEsol": 280.21}, "shifts": [{"from": "the substrate's own line", "eV": {"r²SCAN": 0.22, "RPBE": 0.2, "PBEsol": 0.22}, "initial-state_part_in_r²SCAN_eV": 0.26, "final-state_part_in_r²SCAN_eV": -0.04}], "in_r²SCAN": {"bader_charge_without_and_with_the_hole_e": [0.39, 0.06], "correction_for_the_hole's_images_already_included_eV": 0.0}}, {"line": "Ru 3d5/2", "atom": "Ru9", "which_is": "surface Ru bonded to O and 9 Ru, and to C of the species", "atoms_like_it_with_itself": 1, "bond_lengths_ang": {"O": [2.05], "Ru": "2.61 to 2.83", "species C": [2.11]}, "height_over_the_clean_face's_outermost_heavy_atom_ang": -1.1, "binding_energy_eV": {"r²SCAN": 280.04, "RPBE": 280.04, "PBEsol": 280.04}, "shifts": [{"from": "the substrate's own line", "eV": {"r²SCAN": 0.05, "RPBE": 0.05, "PBEsol": 0.05}, "initial-state_part_in_r²SCAN_eV": 0.0, "final-state_part_in_r²SCAN_eV": 0.05}], "in_r²SCAN": {"bader_charge_without_and_with_the_hole_e": [0.31, -0.03], "correction_for_the_hole's_images_already_included_eV": 0.0}}], "agreement_of_the_functionals": {"shifts_whose_sign_they_agree_on": 8, "shifts_whose_sign_they_disagree_on": 0, "other_shifts_within_0.1_eV_of_zero_in_one_or_more": 1, "their_mean_span": "0.16 eV, or 7% of the shifts' mean size"}, "clean_face's_top_atoms'_binding_energies_in_r²SCAN_eV": ["O bonded to 3 Ru, 0.0 Å deep: 530.12", "Ru bonded to O and 9 Ru, 1.1 Å deep: 280.10", "Ru bonded to 9 Ru, 1.2 Å deep: 279.49", "Ru bonded to 12 Ru, 3.2 Å deep: 280.20"], "structure": {"about": "In Å, with z along the outward normal. The atoms with lines are numbered, and the rest of the species and the slab's nearest atoms follow.", "cell_ang": [[10.788, 0.0, 0.0], [-5.394, 9.343, 0.0], [0.0, 0.0, 22.0]], "atoms": ["O1 0.00 0.00 0.00", "C2 1.18 0.73 0.21", "F3 1.36 -0.55 2.19", "O4 -1.14 1.76 1.76", "C5 2.08 -0.06 1.17", "C6 -0.12 2.52 1.40", "C7 0.96 2.13 0.67", "Ru8 0.52 -1.28 -1.77", "Ru9 1.90 0.96 -1.76", "C -0.25 3.92 1.97", "F 0.82 4.66 1.70", "F -0.39 3.86 3.30", "F -1.33 4.54 1.48", "F 2.68 -1.16 0.58", "F 3.06 0.67 1.69", "H 1.82 2.79 0.69", "H -1.07 0.90 1.30", "O 0.58 -2.97 -0.66", "O 3.41 1.82 -0.68", "Ru -0.73 0.91 -1.81", "O 3.20 -7.56 -0.69", "Ru 3.26 -1.36 -1.86", "Ru -0.75 -0.58 -3.90", "Ru 1.90 -0.56 -3.89", "Ru 0.59 1.74 -3.89", "Ru -2.15 -1.38 -1.90", "Ru 0.57 3.29 -1.81", "Ru 0.58 -2.92 -3.91", "Ru 3.28 1.76 -3.96", "Ru 4.72 0.93 -1.82", "Ru -0.86 -3.74 -1.80", "Ru 3.29 3.42 -1.82", "Ru 2.00 -3.75 -1.80", "O 5.96 -2.91 -0.66", "Ru 4.54 -3.74 -1.79", "Ru 3.26 -5.93 -1.80"]}, "run_times": ["the ground state of a slab in VASP, in PBEsol and then RPBE and then r²SCAN (83 atoms): 1,598 s on 16 vCPUs (Intel Xeon).", "a core hole of a slab in VASP, in PBEsol and then RPBE and then r²SCAN, 9 runs (83 atoms): 1,223 to 4,388 s each on 16 vCPUs (AMD EPYC)."]}